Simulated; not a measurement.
{"formula": "Ba2BiMgSe5", "space_group": "Cmc2_1", "property": "orbital make-up of the electronic states", "method": {"name": "r²SCAN+rVV10, with Löwdin's projections of the states", "program": "our DFT code", "known_error": "In our tests on 61 crystals, our DFT code and VASP agreed within 0.05 eV on a centre and 1 point on a share nine times in ten, but another choice of orbitals often changes a share by 10 to 60% of itself, and typically moves a centre by 0.1 eV, or by 0.3 for an early metal's d and 0.7 for a metal's p."}, "notes": ["Our DFT code projects the states on free atoms' orbitals, made orthogonal by Löwdin's method, and our own script averages over energy, so counts and shares are approximate.", "A shell's centre is the mean energy of the middle 80% of its filled states, over all its element's atoms, and its marks are the means around their 10% and 90% points. Its count includes its share of the bonds, so a formally empty shell has one too.", "Energies are from the Fermi level, and states are counted down to −17 eV. A shell may have gaps between its marks, so its centre is a mean and needn't be a level. Weight in a distant band can pull a mark far out, and the centre too.", "Densities of states are of both spins, and are converged to about 5%, except beside narrow peaks and in dips. Those at the Fermi level are averaged over about 0.1 eV, so beside a steep edge they take in its tail.", "The rest of the states lies in shells that aren't named, such as most elements' outer s, or in no orbital, as between the atoms. Most metals' empty p shells aren't projected on, so their neighbours' counts and shares take in part of that weight.", "The empty d shell of Ba is projected on for the shares, and not for the counts.", "The d shell of Ba is wide enough to take in part of the neighbours' states, so its weight at the Fermi level can be too high.", "These states are calculated without spin–orbit coupling, which would split Ba 5p, Bi 6p and Se 4p."], "structure": {"cell": {"a": 4.405, "b": 18.909, "c": 12.809}, "sites": [["Ba", "4a", 0, 0.1014, 0], ["Ba", "4a", 0, 0.1253, 0.3788], ["Bi", "4a", 0, 0.2203, 0.6622], ["Mg", "4a", 0, 0.436, 0.2337], ["Se", "4a", 0, 0.0619, 0.633], ["Se", "4a", 0, 0.2738, 0.0124], ["Se", "4a", 0, 0.3025, 0.314], ["Se", "4a", 0, 0.3666, 0.6855], ["Se", "4a", 0, 0.4968, 0.9023]], "relaxed_in": "r²SCAN+rVV10", "starting_structure": "a calculated one from the Alexandria database"}, "values": {"filled_shells": {"Ba 5p": {"electrons_per_atom": 6.0, "centre_eV": -12.04, "lower_mark_eV": -12.8, "upper_mark_eV": -11.1}, "Bi 6s": {"electrons_per_atom": 1.9, "centre_eV": -10.32, "lower_mark_eV": -13.3, "upper_mark_eV": -5.0}, "Bi 6p": {"electrons_per_atom": 2.4, "centre_eV": null, "lower_mark_eV": null, "upper_mark_eV": -1.9}, "Se 4p": {"electrons_per_atom": 5.0, "centre_eV": -1.45, "lower_mark_eV": -3.3, "upper_mark_eV": -0.4}}, "states_at_the_fermi_level_per_eV_per_atom": 0.59, "mean_states_per_eV_per_atom_in_ranges_from_the_fermi_level": {"−1.5 to 0 eV": 1.18, "−0.3 to 0 eV": 0.67, "0 to 0.3 eV": 0.36, "0 to 1.5 eV": 0.074}, "shares_at_the_fermi_level_percent": {"Se 4p": 86, "Bi 6s": 7, "Ba 5d": 4, "Bi 6p": 1, "the rest": 3}, "states_at_the_fermi_level_per_eV_per_atom_of_its_element": {"Ba 5d": 0.093, "Bi 6s": 0.35, "Bi 6p": 0.069, "Se 4p": 0.91}}, "ground_state": {"method": "r²SCAN+rVV10", "program": "our DFT code", "energy_above_hull_meV_per_atom": 91, "magnetic_order": "none"}, "notes_on_the_results": {"notes": ["Part of Bi 6p lies far down, among the s bands, which pull its lower mark down to −11.0 eV, and can pull its centre too, which comes out at −3.77 eV, so neither is given as a value.", "Within 1.5 eV of the Fermi level the density of states, per eV and atom and averaged over about 0.1 eV, is highest (1.45) at −0.85 eV. It stays above half of that from −1.83 to −0.18 eV, which reaches beyond those 1.5 eV. Within 1.5 eV of the Fermi level it is lowest (0.000) at +1.05 eV."]}, "run_times": {"this_property": ["Our DFT code, r²SCAN+rVV10 single point with density of states, 2 runs (18 atoms, 192 k-points, 1,125-point k-mesh for the density of states): 5.0 to 6.3 min each on 16 vCPUs (Intel Xeon).", "Of these, the runs added for the analysis of the shells (methods run: r²SCAN+rVV10) used 81 vCPU-minutes.", "Of these, the runs added for the analysis of the Fermi level (methods run: r²SCAN+rVV10) used 1.7 vCPU-hours.", "A calculation may also rest on runs that weren't added for it."]}}